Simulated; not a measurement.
{"formula": "MgPt(BO3)2", "space_group": "R-3", "property": "Seebeck coefficient against doping and temperature", "of": {"carriers": "electrons"}, "method": {"name": "Boltzmann equation at a constant relaxation time, on HSE06's bands with spin–orbit coupling, as our own script fitted them to its levels and r²SCAN's", "program": "The DFT code and BoltzTraP2 26.3.1", "known_error": "In our only tests with gaps over 1 eV in r²SCAN, on three oxides and TiCoSb, whose gaps reach 2.2 eV, it fell short of all 14 measured coefficients, typically by a third."}, "notes": ["BoltzTraP2 interpolated the bands from 246 k-points that symmetry leaves distinct, and misses further points near the edges by about 1 meV.", "Each mass is that of one parabolic band with as many electrons and the same conductivity or Seebeck coefficient.", "The values without an axis are for grains of all orientations side by side.", "While one sign of carrier conducts, the coefficient depends on how the relaxation time changes with energy, and not on its length. The second set of values has scattering in proportion to the density of states, which in doped crystals missed measurements by more, nearly always falling short, and sometimes had the wrong sign.", "Doping only moves the Fermi level in the static crystal's bands, which is crude at 10²¹ per cm³. Phonon drag and polarons are left out, and whether the crystal can be so doped or so heated isn't calculated.", "The remaining notes are on the crystal's structure and ground state.", "In our tests on compounds of Rh, Ir, Pd, Pt or Au with oxygen or a halogen, the gap in r²SCAN was typically 30 to 50% narrower than HSE06's, which may itself be too wide."], "caution": "Some of these results are doubtful; see the notes after them.", "structure": {"cell": {"a": 4.661, "c": 14.709}, "sites": [["Mg", "3a", 0, 0, 0], ["Pt", "3b", 0, 0, 0.5], ["B", "6c", 0, 0, 0.2441], ["O", "18f", 0.0046, 0.2971, 0.2469]], "relaxed_in": "r²SCAN", "starting_structure": "a calculated one, made by putting other elements into a structure from the Materials Project or the Crystallography Open Database and relaxing it with the learned potential PET-OMat"}, "values": {"net_doping_per_cm3": [1e+18, 1e+19, 1e+20, 1e+21], "seebeck_coefficient_microvolt_per_K": {"300 K": [-780, -582, -384, -191], "600 K": [-835, -636, -438, -239], "900 K": [-861, -663, -464, -265]}, "seebeck_coefficient_with_scattering_by_density_of_states_microvolt_per_K": {"300 K": [-729, -531, -334, -151], "600 K": [-814, -616, -418, -223], "900 K": [-853, -655, -457, -259]}, "seebeck_coefficient_by_axis_microvolt_per_K": {"a": {"300 K": [-780, -582, -384, -191], "600 K": [-837, -639, -440, -242], "900 K": [-864, -665, -467, -268]}, "c": {"300 K": [-781, -583, -385, -190], "600 K": [-825, -627, -428, -228], "900 K": [-850, -652, -453, -254]}}, "conductivity_over_relaxation_time_1e18_per_ohm_m_s": {"300 K": [0.0086, 0.086, 0.85, 8.0], "600 K": [0.0059, 0.059, 0.58, 5.5], "900 K": [0.0044, 0.044, 0.43, 4.2]}, "conductivity_over_relaxation_time_by_axis_1e18_per_ohm_m_s": {"a": {"300 K": [0.01, 0.1, 1.0, 9.5], "600 K": [0.0071, 0.071, 0.7, 6.7], "900 K": [0.0053, 0.053, 0.53, 5.1]}, "c": {"300 K": [0.0052, 0.052, 0.52, 4.9], "600 K": [0.0034, 0.034, 0.34, 3.2], "900 K": [0.0024, 0.024, 0.24, 2.3]}}, "fermi_level_above_the_conduction_band_bottom_eV": {"300 K": [-0.18, -0.12, -0.06, 0.01], "600 K": [-0.41, -0.29, -0.17, -0.04], "900 K": [-0.66, -0.48, -0.3, -0.12]}, "conductivity_mass_in_electron_masses": {"300 K": [3.3, 3.3, 3.3, 3.5], "600 K": [4.8, 4.8, 4.8, 5.1], "900 K": [6.5, 6.5, 6.5, 6.8]}, "seebeck_mass_in_electron_masses": {"300 K": [9.2, 9.2, 9.2, 8.8], "600 K": [7.0, 7.0, 7.0, 6.7], "900 K": [5.7, 5.7, 5.7, 5.5]}, "highest_power_factor_over_relaxation_time_1e10_W_per_m_K2_s": {"300 K": 29, "600 K": 32, "900 K": 29}, "doping_at_that_power_factor_per_cm3": {"300 K": 1e+21, "600 K": 1e+21, "900 K": 1e+21}, "seebeck_coefficient_at_that_power_factor_microvolt_per_K": {"300 K": -191, "600 K": -239, "900 K": -265}, "gap_of_these_bands_eV": 4.16}, "ground_state": {"method": "r²SCAN", "program": "dft", "energy_above_hull_meV_per_atom": 1, "magnetic_order": "none"}, "notes_on_the_results": {"notes": ["The bands are r²SCAN's, corrected by a fit to HSE06's own levels at 56 k-points. Near the edges the fit misses a point that is left out of it by about 1 meV, on average.", "The bands have a gap of 4.16 eV, against a gap of 2.78 eV in r²SCAN with spin–orbit coupling.", "Within 0.3 eV of their bottom, the conduction bands have minima at a point near k = (0.06, 0.32, 0.4) (6 valleys) and at a point near k = (0.24, 0.35, 0.82) (6 valleys, 0.26 eV higher). Here k is in the reciprocal axes of the conventional cell. Valleys with a barrier of under 15 meV between them count as one.", "The highest power factor is sought among the dopings of 10¹⁷ to 10²¹ per cm³ that give the coefficient the carriers' own sign, and leave the Fermi level within 0.5 eV of the gap. At 300, 600 and 900 K it is still rising at one of those limits."]}, "run_times": {"this_property": ["r²SCAN+SOC single point with band energies, 4 runs (10 atoms, 100 k-points): from 6 s (bands at 24 k-points) to 15 s (bands at 197 k-points) on 16 vCPUs (AMD EPYC), summing to 38 s.", "Gaussian-process model of a hybrid's correction to the bands, 3 runs: 1 to 2 s each on 4 vCPUs (AMD EPYC), summing to 4 s.", "HSE06+SOC single point with band energies, 2 runs (10 atoms, 4×4×4 k-mesh, light settings): 51 s (bands at 19 k-points) and 59 s (bands at 23 k-points) on 16 vCPUs (AMD EPYC).", "BoltzTraP2, band interpolation and Boltzmann transport (10 atoms, 5 bands, 246 irreducible k-points): 6 s on 4 vCPUs (AMD EPYC).", "BoltzTraP2, band interpolation and search for valleys (10 atoms, 5 bands, 246 irreducible k-points): 2 s on 4 vCPUs (AMD EPYC).", "Together these used 40 vCPU-minutes."]}}